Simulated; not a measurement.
{"formula": "Sc3TaAl8", "space_group": "R3m", "property": "relaxed structure and formation energy", "method": {"name": "r²SCAN", "program": "dft", "known_error": "On alloys and other crystals with few anions or none in our tests, it missed measured formation enthalpies by 0.05 eV per atom and volumes by 1.5% on average. Its competing phases and elements may have used any of our builds. Put on one zero, their energies agreed within 0.13 meV per atom in nine of ten, but about one magnetic run in fifty ended in another state."}, "notes": ["A learned potential took the relaxation's first steps, and DFT finished it. No distortion of lower symmetry was looked for, except any that an order of spins or orbitals brings, so the crystal may be unstable against one.", "The values with spin–orbit coupling rest on a further run, with no atom moved. All the others leave it out.", "The hull is built from a list of measured and predicted phases of these elements, in the same method. Most of those were relaxed by a learned potential and then loosely by DFT, which in a few left the potential's cell as it was.", "In our tests the cohesive energies of 22 transition metals missed by 0.4 eV per atom on average, and a compound carries its elements' errors in proportion.", "The states at the Fermi level are averaged over about 0.1 eV.", "A label such as Sc1 counts that element's sites, in the structure's order.", "The formation energy is relative to hcp Sc (ferromagnetic in r²SCAN, unlike the real metal; the moments lower that metal by about 40 meV per Sc atom), bcc Ta and fcc Al.", "Our list of phases has no other structure of this formula, so none was compared."], "structure": {"cell": {"a": 5.264, "c": 25.837}, "sites": [["Sc", "3a", 0, 0, 0], ["Sc", "3a", 0, 0, 0.126], ["Sc", "3a", 0, 0, 0.5028], ["Ta", "3a", 0, 0, 0.626], ["Al", "3a", 0, 0, 0.3135], ["Al", "3a", 0, 0, 0.8136], ["Al", "9b", 0.1664, 0.8336, 0.8986], ["Al", "9b", 0.1673, 0.8327, 0.3951]], "relaxed_in": "r²SCAN", "before_relaxation": {"source": "a calculated one from the Alexandria database", "space_group": "R3m", "cell": {"a": 5.285, "c": 25.934}, "sites": [["Sc", "3a", 0, 0, 0], ["Sc", "3a", 0, 0, 0.1257], ["Sc", "3a", 0, 0, 0.5025], ["Ta", "3a", 0, 0, 0.6256], ["Al", "3a", 0, 0, 0.3133], ["Al", "3a", 0, 0, 0.8134], ["Al", "9b", 0.1664, 0.8336, 0.8984], ["Al", "9b", 0.1673, 0.8327, 0.395]]}}, "values": {"formation_energy_eV_per_atom": -0.455, "energy_above_hull_meV_per_atom": 31, "cohesive_energy_eV_per_atom": 4.52, "band_gap_eV": 0.0, "states_at_fermi_level_per_eV_per_atom": 0.37, "unenhanced_sommerfeld_coefficient_mJ_per_K2_per_mol_of_atoms": 0.87, "density_g_per_cm3": 4.27, "volume_Å3_per_atom": 17.22, "magnetic_order": "none", "formation_energy_with_spin_orbit_eV_per_atom": -0.455, "band_gap_with_spin_orbit_eV": 0.0, "states_at_fermi_level_with_spin_orbit_per_eV_per_atom": 0.38, "dimensions_of_bonding": 3, "is_polar": true, "nearest_neighbours_Å": {"Al–Al": 2.6, "Sc–Al": 3.03, "Ta–Al": 3.05}, "neighbours": {"Sc1": "12 Al (3 at 3.03 and 9 at 3.08 Å), 3 Ta at 3.22 Å and 1 Sc at 3.26 Å", "Sc2": "12 Al (3 at 3.09, 6 at 3.11 and 3 at 3.13 Å) and 4 Sc (3 at 3.24 and 1 at 3.26 Å)", "Sc3": "12 Al (9 at 3.09 and 3 at 3.17 Å), 1 Ta at 3.18 Å and 3 Sc at 3.24 Å", "Ta": "12 Al (3 at 3.05, 6 at 3.06 and 3 at 3.09 Å) and 4 Sc (1 at 3.18 and 3 at 3.22 Å)", "Al1": "6 Al at 2.60 Å, 3 Sc at 3.08 Å and 3 Ta at 3.09 Å [icosahedron]", "Al2": "6 Al at 2.67 Å and 6 Sc at 3.09 Å [icosahedron]", "Al3": "6 Al at 2.60 to 2.67 Å, 4 Sc (1 at 3.03, 2 at 3.09 and 1 at 3.13 Å) and 2 Ta at 3.06 Å [icosahedron]", "Al4": "6 Al at 2.60 to 2.67 Å, 1 Ta at 3.05 Å and 5 Sc (2 at 3.08, 2 at 3.11 and 1 at 3.17 Å) [icosahedron]"}, "lowest_mixture_of_other_formulas": [{"formula": "ScAl2", "space_group": "Fd-3m", "share_of_atoms": 0.75, "formation_energy_eV_per_atom": -0.53, "structure_is_from": "the Materials Project"}, {"formula": "TaAl3", "space_group": "I4/mmm", "share_of_atoms": 0.2, "formation_energy_eV_per_atom": -0.369, "structure_is_from": "the Materials Project"}, {"formula": "Ta2Al", "space_group": "P4_2/mnm", "share_of_atoms": 0.05, "formation_energy_eV_per_atom": -0.302, "structure_is_from": "the Materials Project"}], "energy_above_that_mixture_meV_per_atom": 31}, "notes_on_the_results": {"notes": ["No lower state came from starting with parallel or opposed spins."]}, "run_times": {"relaxation_and_ground_state": ["The learned potential PET-MAD, first guess at the structure, which DFT may not use (12 atoms): 11 s on 4 vCPUs (AMD EPYC).", "r²SCAN single point, 8 runs (12 atoms): from 10 s (196 k-points, light settings) to 22 s (500 k-points) on 4 vCPUs (AMD EPYC), summing to 2.2 min.", "r²SCAN single point, 4 runs (24 atoms, spin-polarised, light settings): from 11 s (98 k-points) to 23 s (100 k-points) on 16 vCPUs (AMD EPYC), summing to 77 s.", "r²SCAN relaxation (12 atoms, 196 k-points, 5 steps): 10 s on 16 vCPUs (AMD EPYC).", "r²SCAN single point with band energies (12 atoms, 256 k-points, bands at 150 k-points): 9 s on 16 vCPUs (AMD EPYC).", "r²SCAN single point with density of states (12 atoms, 108 k-points, 864-point k-mesh for the density of states): 9 s on 16 vCPUs (AMD EPYC).", "r²SCAN+SOC single point with density of states (12 atoms, 108 k-points, 864-point k-mesh for the density of states): 19 s on 16 vCPUs (AMD EPYC).", "Together these used 42 vCPU-minutes."]}}